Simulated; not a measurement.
{"formula": "LuNpO3", "space_group": "Pnma", "property": "Mössbauer parameters", "of": {"nucleus": "237Np"}, "method": {"name": "r²SCAN", "program": "dft", "known_error": "In our tests its isomer shifts missed 6 measured ones by 6 mm/s on average, of a range of 92."}, "notes": ["The parameters are for atoms at rest. They are calculated with harder PAW data than usual. Velocities are for the γ ray of 59.54 keV. They are calculated without the U, on the structure and in the magnetic order that r²SCAN+U gave. The coupling is eQVzz, for the ground level's tabulated quadrupole moment Q of +3886 mb (Stone, IAEA, INDC(NDS)-0833, 2021).", "The isomer shift is against NpAl₂, from the density at the nucleus by a straight line that is fitted to the measured shifts of 6 sites. So few sites, of which only one is in a metal, make the known error itself unsure. The one of Np(VI) was missed by 16 mm/s when it was left out of the fit. We haven't compared this nucleus's calculated couplings with measured ones.", "Spin–orbit coupling is left out, which can move the gradients at and beside Lu and Np. In our tests it moved some heavy elements' by next to nothing, and Bi's in Bi₂Se₃ by over half.", "The gradients are those of the magnetic state, whose order, uneven filling of the orbitals or slight distortion can give a site a gradient or an asymmetry that the structure's symmetry forbids.", "The remaining notes are on the crystal's structure and ground state.", "The ground state's moments on neptunium are the spins alone, without the orbital moments that spin–orbit coupling brings. The real moments on neptunium, and their order, may be quite different, or they may vanish.", "With spin–orbit coupling a gap in r²SCAN+U is usually too narrow, so it needn't be nearer the real one than the gap without.", "r²SCAN+U can choose the wrong magnetic order, or give one to a crystal that really has none."], "caution": "The crystal's structure or ground state is in some doubt; see the notes after the results.", "values": {"sites": {"Np": {"isomer_shift_mm_per_s": 27, "quadrupole_coupling_mm_per_s": null}}}, "structure": {"cell": {"a": 6.027, "b": 8.266, "c": 5.741}, "sites": [["Lu", "4a", 0, 0, 0], ["Np", "4c", 0.0538, 0.25, 0.488], ["O", "4c", 0.4471, 0.25, 0.6261], ["O", "8d", 0.1877, 0.5623, 0.6836]], "relaxed_in": "r²SCAN+U (U = 1 eV on Np)", "starting_structure": "a calculated one from the Open Quantum Materials Database"}, "ground_state": {"method": "r²SCAN+U", "program": "dft", "energy_above_hull_meV_per_atom": 13, "magnetic_order": "antiferromagnetic"}, "notes_on_the_results": {"notes": ["At Np the calculation gives a quadrupole coupling eQVzz of −67.73 mm/s, from Vzz = −34.6 at 67° to its shortest bond (to O) and η = 0.03, with Vzz in 10²¹ V/m².", "No quadrupole coupling is given as a value, since the f shell may be partly filled, and this calculation can't be relied on for which of its orbitals are filled.", "No hyperfine field is given, since at Np it usually comes mostly from the 5f electrons' orbital moment, which needs spin–orbit coupling.", "The remaining notes are on the crystal's structure and ground state.", "The electrons with a U may settle in several states, and this is the lowest that a search found in this cell."]}, "run_times": {"this_property": ["r²SCAN single point (20 atoms, 36 k-points, spin-polarised): 3.3 min on 4 vCPUs (Intel Xeon).", "r²SCAN single point (20 atoms, 144 k-points, spin-polarised): 2.5 min on 16 vCPUs (Intel Xeon).", "r²SCAN single point with electric field gradients (20 atoms, 144 k-points, spin-polarised, 800 eV cutoff): 4.8 min on 16 vCPUs (Intel Xeon).", "Together these used 2.2 vCPU-hours."]}}